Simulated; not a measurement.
{"formula": "Cu3TaTe2S2", "space_group": "Cmm2", "property": "infrared spectrum", "method": {"name": "r²SCAN, from the harmonic vibrations at Γ and the Born charges", "program": "dft", "known_error": "In our tests of r²SCAN on 200 measured infrared and Raman lines of 41 crystals, half of the frequencies were within 1.6% and nine in ten within 7%, soft ones worst, but no intensity was compared with a measurement."}, "notes": ["By symmetry, the optical modes are 3A2, seen in Raman spectra alone; and 6A1 + 6B1 + 6B2, seen in both Raman and infrared spectra.", "Only a few kinds of bond are examined in naming a mode's motion, so it may also stretch others.", "The lines are at their harmonic, transverse frequencies. Stability away from Γ wasn't calculated. Intensities are areas, averaged over directions and for a mole of the formula as it's written. A relative one has the largest as 100, and is null where symmetry forbids the line. Brackets give the direction of the field that is absorbed. Only the main shares of the kinetic energy are given.", "The values leave out spin–orbit coupling.", "The remaining notes are on the crystal's structure and ground state.", "r²SCAN puts Cu's and Ag's filled d levels too high, so such a compound's gap is typically 0.6 to 1.1 eV too narrow, and can close."], "structure": {"cell": {"a": 7.975, "b": 8.298, "c": 5.691}, "sites": [["Cu", "2a", 0, 0, 0], ["Cu", "4c", 0.25, 0.25, 0.4702], ["Ta", "2a", 0, 0, 0.4893], ["Te", "4d", 0.2724, 0, 0.7524], ["S", "4e", 0, 0.2257, 0.2532]], "relaxed_in": "r²SCAN", "starting_structure": "a calculated one, made by putting other elements into a structure from the Materials Project or the Crystallography Open Database and relaxing it with the learned potential PET-OMat"}, "values": {"infrared_active_lines": 18, "strongest_line_cm-1": 402, "its_intensity_km_per_mol": 164, "total_intensity_km_per_mol": 329, "highest_polar_longitudinal_frequency_cm-1": 413, "lines": [{"frequency_cm-1": 70, "symmetry": "B1 (∥ a)", "relative_intensity": 0, "raman_active": true, "kinetic_energy": "Te 54%, Cu 41%"}, {"frequency_cm-1": 76, "symmetry": "A2", "relative_intensity": null, "raman_active": true, "kinetic_energy": "Cu 51%, Te 45%"}, {"frequency_cm-1": 79, "symmetry": "B2 (∥ b)", "relative_intensity": 0, "raman_active": true, "kinetic_energy": "Cu 75%"}, {"frequency_cm-1": 109, "symmetry": "B2 (∥ b)", "relative_intensity": 0, "raman_active": true, "kinetic_energy": "Ta 48%, Cu 32%"}, {"frequency_cm-1": 119, "symmetry": "A1 (∥ c)", "relative_intensity": 0, "raman_active": true, "kinetic_energy": "Ta 38%, Te 35%, Cu 24%"}, {"frequency_cm-1": 121, "symmetry": "B1 (∥ a)", "relative_intensity": 0, "raman_active": true, "kinetic_energy": "Cu 50%, Te 23%, Ta 23%"}, {"frequency_cm-1": 132, "symmetry": "B1 (∥ a)", "relative_intensity": 0, "raman_active": true, "kinetic_energy": "Cu 83%"}, {"frequency_cm-1": 134, "symmetry": "A1 (∥ c)", "relative_intensity": 0, "raman_active": true, "kinetic_energy": "Cu 66%, Te 34%"}, {"frequency_cm-1": 140, "symmetry": "A2", "relative_intensity": null, "raman_active": true, "kinetic_energy": "Te 54%, Cu 46%"}, {"frequency_cm-1": 140, "symmetry": "B2 (∥ b)", "relative_intensity": 0, "raman_active": true, "kinetic_energy": "Cu 71%, Te 23%"}, {"frequency_cm-1": 155, "symmetry": "B2 (∥ b)", "relative_intensity": 2, "raman_active": true, "kinetic_energy": "Cu 79%"}, {"frequency_cm-1": 161, "symmetry": "A1 (∥ c)", "relative_intensity": 1, "raman_active": true, "kinetic_energy": "Cu 61%, Te 36%"}, {"frequency_cm-1": 164, "symmetry": "B1 (∥ a)", "relative_intensity": 0, "raman_active": true, "kinetic_energy": "Cu 67%, Te 29%"}, {"frequency_cm-1": 218, "symmetry": "A1 (∥ c)", "relative_intensity": 3, "raman_active": true, "kinetic_energy": "Te 57%, Ta 25%"}, {"frequency_cm-1": 228, "symmetry": "B2 (∥ b)", "relative_intensity": 2, "raman_active": true, "kinetic_energy": "S 86%", "motion": "stretches Cu–S"}, {"frequency_cm-1": 229, "symmetry": "B1 (∥ a)", "relative_intensity": 5, "raman_active": true, "kinetic_energy": "Te 32%, S 27%, Ta 24%", "motion": "stretches Cu–S"}, {"frequency_cm-1": 241, "symmetry": "A2", "relative_intensity": null, "raman_active": true, "kinetic_energy": "S 96%", "motion": "stretches Cu–S"}, {"frequency_cm-1": 248, "symmetry": "B1 (∥ a)", "relative_intensity": 16, "raman_active": true, "kinetic_energy": "S 52%, Ta 21%", "motion": "stretches Cu–S"}, {"frequency_cm-1": 254, "symmetry": "A1 (∥ c)", "relative_intensity": 7, "raman_active": true, "kinetic_energy": "S 89%", "motion": "stretches Cu–S"}, {"frequency_cm-1": 402, "symmetry": "B2 (∥ b)", "relative_intensity": 100, "raman_active": true, "kinetic_energy": "S 82%, Ta 17%", "motion": "stretches Ta–S"}, {"frequency_cm-1": 409, "symmetry": "A1 (∥ c)", "relative_intensity": 60, "raman_active": true, "kinetic_energy": "S 90%", "motion": "stretches Ta–S"}]}, "ground_state": {"method": "r²SCAN", "program": "dft", "energy_above_hull_meV_per_atom": 5, "magnetic_order": "none"}, "notes_on_the_results": {"notes": ["The Born charges, as means over directions and each element's atoms, are 0.29 for Cu, 1.71 for Ta, −0.42 for Te and −0.87 for S. A line's dipole needn't follow from the mean Born charges, since their principal values run from −1.29 to 0.06 for Te and from −1.94 to −0.26 for S."]}, "run_times": {"this_property": ["r²SCAN DFPT Γ-point phonons, permittivity and Born charges with their ground state (8 atoms, 96 k-points, further k-points of its own for the field's response): 36 s on 16 vCPUs (AMD EPYC)."]}}